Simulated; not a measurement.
{"formula": "ScRh2Sb", "space_group": "P4/mmm", "property": "plasma frequency and Fermi velocity", "method": {"name": "r²SCAN", "program": "The DFT code and BoltzTraP2 26.3.1", "known_error": "In our tests on 28 metals, its plasma frequencies missed the measured ones by 13% in the median and were mostly too high, most of all in the magnets Fe and FeSn, at 1.7 and 2.6 times the measured."}, "notes": ["BoltzTraP2 interpolated the bands from 684 irreducible k-points. The sums over the Fermi surface are at 300 K, without spin–orbit coupling. The plasma frequency is Drude's, unscreened. All electrons are taken to have one mean free path λ, which isn't calculated. Correlations that make electrons heavier are left out."], "caution": "The crystal's structure or ground state is in some doubt; see the notes after the results.", "values": {"plasma_frequency_eV": 5.23, "rms_fermi_velocity_1e5_m_per_s": 4.9, "resistivity_times_mean_free_path_1e-16_ohm_m2": 9.63, "lowest_plasma_frequency_eV": 3.87, "highest_plasma_frequency_eV": 7.22, "resistivity_times_mean_free_path_along_best_axis_1e-16_ohm_m2": 5.58, "resistivity_times_mean_free_path_along_worst_axis_1e-16_ohm_m2": 15.1}, "structure": {"cell": {"a": 4.258, "c": 3.676}, "sites": [["Sc", "1a", 0, 0, 0], ["Rh", "2e", 0, 0.5, 0.5], ["Sb", "1c", 0.5, 0.5, 0]], "relaxed_in": "r²SCAN", "starting_structure": "a calculated one from the Open Quantum Materials Database"}, "ground_state": {"method": "r²SCAN", "program": "dft", "energy_above_hull_meV_per_atom": 90, "magnetic_order": "none"}, "notes_on_the_results": {"notes": ["The plasma frequency is 3.87 eV in the ab plane and 7.22 along c, with a root mean square of 5.23. On their own k-mesh, these sums have 0.73 states per eV and atom at the Fermi level.", "The resistivity times λ is 15.1 × 10⁻¹⁶ Ω m² in the ab plane and 5.58 along c, with a harmonic mean of 9.63.", "The remaining notes are on the crystal's structure and ground state.", "Another structure of this formula, one from OQMD in space group I4/mmm, lies 64 meV per atom below the crystal."]}, "run_times": {"this_property": ["r²SCAN single point with band energies, 5 runs (4 atoms, 686 k-points): from 12 s (bands at 115 k-points) to 37 s (bands at 684 k-points) on 4 vCPUs (Intel Xeon), summing to 1.9 min.", "BoltzTraP2, band interpolation and Boltzmann transport, 3 runs (4 atoms, 4 bands): from 5 s (115 irreducible k-points) to 6 s (684 irreducible k-points) on 4 vCPUs (AMD EPYC), summing to 16 s.", "Together these used 8.7 vCPU-minutes."]}}